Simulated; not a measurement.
{"formula": "C16H14Cl2O2", "space_group": "P-1", "property": "orbital make-up of the electronic states", "method": {"name": "r²SCAN+rVV10, with Löwdin's projections of the states", "program": "our DFT code", "known_error": "In our tests on 61 crystals, our DFT code and VASP agreed within 0.05 eV on a centre and 1 point on a share nine times in ten, but another choice of orbitals often changes a share by 10 to 60% of itself, and typically moves a centre by 0.1 eV, or by 0.3 for an early metal's d and 0.7 for a metal's p."}, "notes": ["Our DFT code projects the states on free atoms' orbitals, made orthogonal by Löwdin's method, and our own script averages over energy, so counts and shares are approximate.", "A shell's centre is the mean energy of the middle 80% of its filled states, over all its element's atoms, and its marks are the means around their 10% and 90% points. Its count includes its share of the bonds, so a formally empty shell has one too.", "What a shell has below the lowest energy that is counted, as in the 2s bands of N, O and F, is left out, so its count can be short.", "Energies are from the valence-band top, and states are counted down to −12 eV. A shell may have gaps between its marks, so its centre is a mean and needn't be a level. Weight in a distant band can pull a mark far out, and the centre too.", "The shares of the highest filled and the lowest empty state are means over any states that are degenerate with them. Those within 0.3 eV can differ, since a flatter band nearby can outweigh that state.", "The rest of the states lies in shells that aren't named, such as most elements' outer s, or in no orbital, as between the atoms.", "The remaining notes are on the crystal's structure and ground state.", "In a crystal of molecules, the gap in r²SCAN+rVV10 was typically 35 to 45% narrower than by G₀W₀ in our tests."], "structure": {"cell": {"a": 7.353, "b": 10.005, "c": 11.04, "alpha": 64.11, "beta": 84.1, "gamma": 70.77}, "sites": [["C", "2i", 0.0112, 0.2016, 0.1806], ["C", "2i", 0.025, 0.2837, 0.3669], ["C", "2i", 0.0748, 0.2912, 0.239], ["C", "2i", 0.0904, 0.3624, 0.4213], ["C", "2i", 0.1563, 0.0404, 0.2156], ["C", "2i", 0.193, 0.8063, 0.7856], ["C", "2i", 0.1945, 0.3811, 0.1686], ["C", "2i", 0.2057, 0.4533, 0.3475], ["C", "2i", 0.2142, 0.9841, 0.1178], ["C", "2i", 0.2356, 0.9458, 0.3466], ["C", "2i", 0.2581, 0.4632, 0.22], ["C", "2i", 0.331, 0.9836, 0.7849], ["C", "2i", 0.3622, 0.9635, 0.6551], ["C", "2i", 0.3549, 0.8396, 0.1482], ["C", "2i", 0.3756, 0.801, 0.3794], ["C", "2i", 0.4368, 0.7513, 0.2783], ["H", "2i", 0.0016, 0.267, 0.0709], ["H", "2i", 0.0502, 0.3529, 0.5214], ["H", "2i", 0.0656, 0.7862, 0.5749], ["H", "2i", 0.151, 0.0545, 0.0158], ["H", "2i", 0.19, 0.9856, 0.4249], ["H", "2i", 0.2562, 0.516, 0.3887], ["H", "2i", 0.228, 0.0986, 0.7688], ["H", "2i", 0.2943, 0.6886, 0.8064], ["H", "2i", 0.3486, 0.5327, 0.1607], ["H", "2i", 0.3495, 0.0716, 0.5648], ["H", "2i", 0.4009, 0.7981, 0.0709], ["H", "2i", 0.4385, 0.7291, 0.4811], ["H", "2i", 0.4639, 0.9648, 0.8344], ["H", "2i", 0.5003, 0.8742, 0.6599], ["O", "2i", 0.2052, 0.9108, 0.6513], ["O", "2i", 0.2496, 0.8632, 0.8685], ["Cl", "2i", 0.271, 0.3912, 0.011], ["Cl", "2i", 0.3732, 0.4224, 0.6853]], "relaxed_in": "r²SCAN+rVV10", "starting_structure": "a measured one from the Crystallography Open Database"}, "values": {"filled_shells": {"C 2p": {"electrons_per_atom": 2.8, "centre_eV": -4.57, "lower_mark_eV": -9.0, "upper_mark_eV": -0.7}, "H 1s": {"electrons_per_atom": 0.7, "centre_eV": -5.32, "lower_mark_eV": -9.6, "upper_mark_eV": -2.1}, "O 2p": {"electrons_per_atom": 4.5, "centre_eV": -3.61, "lower_mark_eV": -8.8, "upper_mark_eV": -0.5}, "Cl 3p": {"electrons_per_atom": 5.1, "centre_eV": -2.95, "lower_mark_eV": -6.2, "upper_mark_eV": -1.1}}, "shares_within_0.3_eV_of_the_valence_band_top_percent": {"C 2p": 63, "Cl 3p": 16, "O 2p": 15, "H 1s": 5, "the rest": 1}, "shares_within_0.3_eV_of_the_conduction_band_bottom_percent": {"C 2p": 88, "Cl 3p": 2, "H 1s": 1, "the rest": 8}, "shares_of_the_highest_filled_state_percent": {"C 2p": 70, "Cl 3p": 20, "O 2p": 7, "H 1s": 2, "the rest": 1}, "shares_of_the_lowest_empty_state_percent": {"C 2p": 89, "Cl 3p": 1, "H 1s": 1, "the rest": 9}}, "ground_state": {"method": "r²SCAN+rVV10", "program": "our DFT code", "energy_above_hull_meV_per_atom": 223, "magnetic_order": "none"}, "notes_on_the_results": {"notes": ["The remaining notes are on the crystal's structure and ground state.", "Its volume ends 7% smaller than in the measured structure from which it began. The calculation leaves out thermal and zero-point expansion."]}, "run_times": {"this_property": ["Our DFT code, r²SCAN+rVV10 single point with density of states (68 atoms, 36 k-points, 336-point k-mesh for the density of states): 13 min on 16 vCPUs (Intel Xeon)."]}}